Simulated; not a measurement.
{"formula": "Sr2Pd6BAs", "space_group": "R-3m", "property": "optical response and colour of a metal", "method": {"name": "r²SCAN", "program": "dft", "known_error": "In our tests on 21 metals, its reflectance near 633 nm missed the measured one by 4 percentage points in the median, but by 19 to 28 in copper, TiN and AuAl₂, and in an earlier test by 38 in VN."}, "notes": ["The spectrum is that of independent particles, without local fields or spin–orbit coupling. The free electrons' damping isn't calculated, but taken as 0.1 eV. The transitions between bands are smeared by 0.1 eV, and their lifetimes, which would smooth peaks and dips, are left out.", "A reflectance is a flat surface's at normal incidence, and the colour is that of its mirror reflection in daylight. They and ε are means over polarisations. The film is free-standing and has that mean ε, and the sunlight is AM1.5G. The sphere is far smaller than the wavelength, and a value for a range is a mean over photon energy.", "The lowest plasmon is taken as the first energy at which ε₁ rises through zero with an ε₂ under 2, or under 5 if that zero is sharp. The strongest peak of energy loss can lie far higher. Over 8 eV ε₁ often grazes zero, so the plasmon can be many eV wide, and another zero could have counted. Its energy hasn't been tested against measurement."], "values": {"unscreened_plasma_energy_of_free_electrons_eV": 2.99, "least_unscreened_plasma_energy_over_polarisations_eV": 2.64, "polarisation_of_plasmon_and_onset": "along c", "lowest_plasmon_eV": 10.67, "interband_onset_eV": null, "reflectance_percent": {"450 nm": 40, "550 nm": 51, "633 nm": 50, "650 nm": 49}, "permittivity_at_633_nm": {"ε1": 0.51, "ε2": 17}, "interband_ε2": {"0.5 eV": 86, "0.75 eV": 41, "1 eV": 25, "1.25 eV": 14, "1.5 eV": 9.5, "2 eV": 17, "3 eV": 8.9, "5 eV": 4.8}, "colour_CIELAB": {"L*": 76, "a*": -2, "b*": 9, "C*": 9}, "sunlight_absorbed_by_an_opaque_piece_percent": 46, "daylight_through_a_10_nm_film_percent": 34, "width_of_hyperbolic_range_eV": 0.0, "absorption_of_a_small_sphere_in_water_um2_per_um3": {"400 to 700 nm": 23, "700 to 1350 nm": 9.2}, "mean_interband_ε2_from_800_to_2500_nm": 30}, "structure": {"cell": {"a": 5.909, "c": 18.382}, "sites": [["Sr", "6c", 0, 0, 0.222], ["Pd", "18h", 0.1592, 0.8408, 0.6067], ["B", "3a", 0, 0, 0], ["As", "3b", 0, 0, 0.5]], "relaxed_in": "r²SCAN", "starting_structure": "a calculated one from the Alexandria database"}, "ground_state": {"method": "r²SCAN", "program": "dft", "energy_above_hull_meV_per_atom": 32, "magnetic_order": "none"}, "notes_on_the_results": {"notes": ["The free electrons' plasma energy is 2.99 eV (2.6 across c and 3.6 along c). The plasmon is given for light polarised along c, where the crystal conducts best. That polarisation's ε₁ first rises through zero at 1.41 eV, but with an ε₂ of 9.9 that is too damped to count as a plasmon. The lowest zero that is sharp, or has little loss, is the plasmon at 10.67 eV.", "Up to 8 eV, the mean ε₂ of the transitions between bands has local peaks of 17 at 2.0 eV and 5.3 at 7.3 eV. For light polarised along c, the ε₂ of the transitions between bands is already over 1 at 0.3 eV, the lowest energy that is looked at, so no onset is given. A clear window, in which it stays under 1 just above the plasmon, is looked for only where the plasmon lies under 5 eV.", "Between 0.5 and 5 eV, a small sphere of it in water absorbs with its most prominent peak at 1.52 eV, where its cross-section for each volume is 15 μm² per μm³ and ε is −3.6 + 9.9i for the polarisation that absorbs most. By 5 eV that cross-section has risen further, to 57. The sphere's plasmon needs ε₁ near −3.5 and a small ε₂.", "From 2.28 eV to 3.04 eV, ε₁ is negative for one polarisation and positive for another, and that is the widest of several such stretches. But to count as hyperbolic it has to be larger in size than ε₂ in both, and no such range is 0.05 eV wide. Within that stretch it comes nearest at 2.56 eV, where ε is −2.7 + 7.8i across c and 2.4 + 11i along c."]}, "run_times": {"this_property": ["r²SCAN single point with independent-particle optics (10 atoms, 432 k-points, 169 bands, k·p interpolation between the k-points): 2.2 min on 4 vCPUs (AMD EPYC)."]}}